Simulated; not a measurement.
{"formula": "KAg4F7", "space_group": "Cm", "property": "band gap", "method": {"name": "HSE06, without phonons or spin–orbit coupling", "program": "dft", "known_error": "We have no test on such magnets, and in our tests on 44 magnetic insulators of 3d metals HSE06 missed the measured gap by 0.7 eV on average."}, "notes": ["Whether the gap is direct is judged in the zone of the magnetic cell, which is twice as large as the crystal's primitive cell and folds its bands.", "The remaining notes are on the crystal's structure and ground state.", "r²SCAN can choose the wrong magnetic order, or give one to a crystal that really has none."], "structure": {"cell": {"a": 5.71, "b": 18.566, "c": 3.405, "beta": 100.09}, "sites": [["K", "2a", 0, 0, 0], ["Ag", "4b", 0.0072, 0.3917, 0.2763], ["Ag", "4b", 0.0209, 0.2013, 0.6183], ["F", "2a", 0.6288, 0, 0.3733], ["F", "4b", 0.2268, 0.0878, 0.5852], ["F", "4b", 0.2852, 0.3696, 0.9686], ["F", "4b", 0.3625, 0.213, 0.1543]], "relaxed_in": "r²SCAN", "starting_structure": "a calculated one from the Alexandria database"}, "values": {"band_gap_eV": 2.09, "gap_type": "direct", "least_direct_gap_eV": 2.09, "sizes_of_the_largest_moments_within_atomic_spheres_μB": {"Ag": 0.58, "F": 0.1}}, "ground_state": {"method": "r²SCAN", "program": "dft", "energy_above_hull_meV_per_atom": 6, "band_gap_eV": 0.73, "magnetic_order": "antiferromagnetic"}, "notes_on_the_results": {"notes": ["The remaining notes are on the crystal's structure and ground state.", "The crystal's relaxation began in space group P1 with 12 atoms in the primitive cell, and ended within 0.03 Å of the higher symmetry of space group Cm."]}, "run_times": {"this_property": ["HSE06 single point with band energies (24 atoms, 24 k-points, bands at 6 k-points, spin-polarised): 2.6 min on 16 vCPUs (Intel Xeon)."]}}